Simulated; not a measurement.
{"formula": "BN", "space_group": "P6_3mc", "property": "second-order optical susceptibility", "method": {"name": "r²SCAN perturbation theory to third order, for the electrons at low frequency with the ions held", "program": "The DFT code, with our own scripts for the figures over directions", "known_error": "In our tests on 17 crystals with gaps over 1.5 eV in r²SCAN, a main entry was typically 15% from the one measured with infrared light and at worst 3 times it, in NaNO₂, and small entries were far rougher."}, "notes": ["The response has local fields but no excitons, and keeps r²SCAN's own gap, which is about 5.8 eV on its k-mesh, though a mesh can miss the band edges.", "d is half of χ⁽²⁾, in Voigt's notation with x along a and z along c. Symmetry, and Kleinman's at low frequency, gives the entries that aren't listed, and all change sign in the inverted crystal.", "A powder's d is Kurtz and Perry's root mean square over orientations, which ignores phase matching. The largest d is a size, without its sign.", "Miller's ratio is the powder's d over the cube of the mean linear susceptibility.", "The remaining notes are on the crystal's structure and ground state.", "The gap in r²SCAN is typically 20 to 30% too narrow, by our tests."], "structure": {"cell": {"a": 2.544, "c": 4.208}, "sites": [["B", "2b", "1/3", "2/3", 0], ["N", "2b", "1/3", "2/3", 0.3746]], "relaxed_in": "r²SCAN", "starting_structure": "a calculated one from the Materials Project"}, "values": {"powder_d_pm_per_V": 1.39, "largest_d_with_pump_and_harmonic_polarised_alike_pm_per_V": 2.59, "light_polarised_for_that_d": "along c", "d_pm_per_V": {"d33": 2.59, "d31": -1.26}, "refractive_indices_for_light_polarised": {"across c": 2.1, "along c": 2.136}, "miller_ratio_pm_per_V": 0.034}, "measured": ["Measured on BN (hexagonal (h-BN), P63/mmc): refractive index 2.1 (in the basal plane).", "Measured on BN (P63/mmc): refractive index 1.5364 (single crystal, at 589 nm, along c, imaging spectroscopic ellipsometry).", "Measured on BN (P63/mmc): refractive index 2.0204 (single crystal, at 1000 nm, in the basal plane, imaging spectroscopic ellipsometry).", "Measured on BN (hexagonal layered (hBN), P63/mmc): refractive index 2.75 (single crystal, at 250 nm, in the basal plane, imaging spectroscopic ellipsometry).", "Measured on BN (P63/mmc): refractive index 1.5333 (single crystal, at 1000 nm, along c, imaging spectroscopic ellipsometry)."], "ground_state": {"method": "r²SCAN", "program": "dft", "energy_above_hull_meV_per_atom": 78, "magnetic_order": "none"}, "notes_on_the_results": {"notes": ["The remaining notes are on the crystal's structure and ground state.", "The crystal lies 78 meV per atom above another structure of this formula, a measured one (COD 9008997) in space group P6_3/mmc, whose strongest bonds, judged by their lengths, form layers."]}, "run_times": {"this_property": ["r²SCAN DFPT Raman tensors and χ⁽²⁾ with their ground state (4 atoms, 144 k-points, 600-point k-mesh for the density and further k-points of its own for the field's response): 8 s on 16 vCPUs (AMD EPYC)."]}}